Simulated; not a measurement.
{"formula": "Cu4Zn3Al2", "space_group": "P-3m1", "property": "Bader charges", "method": {"name": "r²SCAN, with Bader's analysis of the density", "program": "our DFT code", "known_error": "In our tests on over 100 crystals, our DFT code's and VASP's mean charges of an element differed by 0.01 e in the median, and by about 0.3 e at most, in perchlorates, where our DFT code's match a calculation with all the electrons."}, "notes": ["Sites are numbered by element in the order of the structure's list, and are given only where an element's atoms differ by 0.05 e or more.", "A Bader charge is not an oxidation state: in a salt it's usually smaller, and in an alloy it also counts how the atoms share the space.", "Our own script averages the atoms' charges, and gives any maximum of the density on a bond between two like atoms of a non-metal or metalloid to those atoms.", "Electrons between the atoms, as in an electride, count as an atom's unless the density has a maximum there."], "structure": {"cell": {"a": 4.149, "c": 7.718}, "sites": [["Cu", "2c", 0, 0, 0.3331], ["Cu", "2d", "1/3", "2/3", 0.1109], ["Zn", "1a", 0, 0, 0], ["Zn", "2d", "1/3", "2/3", 0.4352], ["Al", "2d", "1/3", "2/3", 0.7827]], "relaxed_in": "r²SCAN", "starting_structure": "a calculated one from the Alexandria database"}, "values": {"mean_charges_e": {"Cu": -0.73, "Zn": 0.02, "Al": 1.42}, "charges_of_unlike_sites_e": {"Cu1": -0.63, "Cu2": -0.82, "Zn1": 0.11, "Zn2": -0.03}, "mean_basin_volumes_Å3": {"Cu": 14.9, "Zn": 12.9, "Al": 8.3}}, "ground_state": {"method": "r²SCAN", "program": "our DFT code", "energy_above_hull_meV_per_atom": 36, "magnetic_order": "none"}, "run_times": {"this_property": ["Our DFT code, r²SCAN single point with Bader charges (9 atoms, 972 k-points): 40 s on 4 vCPUs (AMD EPYC)."]}}